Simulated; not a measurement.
{"formula": "AgF", "space_group": "P6_3/mcm", "property": "relaxed structure and formation energy", "method": {"name": "r²SCAN", "program": "dft", "known_error": "On oxides and halides in our tests, it missed measured formation enthalpies by 0.07 eV per atom and volumes by 1% on average. Its competing phases and elements may have used any of our builds. Put on one zero, their energies agreed within 0.13 meV per atom in nine of ten, but about one magnetic run in fifty ended in another state."}, "notes": ["A learned potential took the relaxation's first steps, and DFT finished it. No distortion of lower symmetry was looked for, except any that an order of spins or orbitals brings, so the crystal may be unstable against one.", "The hull is built from a list of measured and predicted phases of these elements, in the same method. Most of those were relaxed by a learned potential and then loosely by DFT, which in a few left the potential's cell as it was.", "In our tests the cohesive energies of 22 transition metals missed by 0.4 eV per atom on average, and a compound carries its elements' errors in proportion.", "The formation energy is relative to fcc Ag and F₂ molecules.", "r²SCAN puts Cu's and Ag's filled d levels too high, so such a compound's gap is typically 1 to 2 eV too narrow, and can close."], "caution": "Some of these results are doubtful; see the notes after them.", "values": {"formation_energy_eV_per_atom": -1.098, "energy_above_hull_meV_per_atom": 61, "cohesive_energy_eV_per_atom": 2.97, "band_gap_eV": 0.62, "gap_is_direct": false, "least_direct_gap_eV": 1.03, "density_g_per_cm3": 6.63, "volume_Å3_per_atom": 15.89, "magnetic_order": "none", "dimensions_of_bonding": 3, "is_polar": false, "nearest_neighbours_Å": {"Ag–F": 2.27}, "neighbours": {"Ag": "5 F (2 at 2.27, 1 at 2.32 and 2 at 2.68 Å) and 6 Ag (2 at 2.94 and 4 at 3.05 Å)", "F": "5 Ag (2 at 2.27, 1 at 2.32 and 2 at 2.68 Å)"}, "lowest_mixture_of_other_formulas": [{"formula": "Ag5F4", "space_group": "C2/m", "share_of_atoms": 0.562, "formation_energy_eV_per_atom": -1.064, "structure_is_from": "our own calculations"}, {"formula": "Ag3F4", "space_group": "I-42d", "share_of_atoms": 0.438, "formation_energy_eV_per_atom": -1.241, "structure_is_by_analogy": true}], "energy_above_that_mixture_meV_per_atom": 44}, "measured": ["Measured on AgF (rocksalt, Fm-3m): band gap 2.8 eV (indirect).", "Measured on AgF (phase not stated): band gap 2.8 eV (single crystal, indirect).", "Measured on AgF (Fm-3m): band gap 2.8 eV.", "Measured on AgF (Fm-3m): cohesive energy 136 kcal/mol (six-coordinate structure).", "Measured on AgF (Fm-3m): cohesive energy 571 kJ/mol (heats of formation).", "Measured on AgF (Fm-3m): density 7.076 g/cm³ (293 K).", "Measured on AgF (rock salt (B1), Fm-3m): density 7.076 g/cm³.", "Measured on AgF (rock salt (B1), Fm-3m): formation enthalpy -204.6 kJ/mol (298.15 K).", "Measured on AgF (Fm-3m): formation enthalpy -204.6 kJ/mol (298 K).", "Measured on AgF (NaCl type, Fm-3m): formation enthalpy -48.5 kcal/mol (298 K).", "Measured on AgF (Fm-3m): smallest direct gap 4.63 eV (single crystal, direct transition at zone centre).", "Measured on AgF (Fm-3m): volume 14.89 Å³/atom (diffraction)."], "structure": {"cell": {"a": 6.596, "c": 5.059}, "sites": [["Ag", "6g", 0.2574, 0, 0.25], ["F", "6g", 0.6097, 0, 0.25]], "relaxed_in": "r²SCAN", "before_relaxation": {"source": "a calculated one from the Alexandria database", "space_group": "P6_3/mcm", "cell": {"a": 6.687, "c": 5.253}, "sites": [["Ag", "6g", 0.2567, 0, 0.25], ["F", "6g", 0.6107, 0, 0.25]]}}, "notes_on_the_results": {"notes": ["With a gap as narrow as this crystal's, r²SCAN can put the wrong valley lowest, as it does in Ge.", "Through its 5 F, Ag shares edges with 6 Ag, and corners with 8 Ag (Ag–F–Ag 81 to 142°).", "The crystal lies 61 meV per atom above another structure of this formula, one from our own calculations in space group P6_3/mmc. That structure has a formation energy of −1.159 eV per atom and 14.1 Å³ per atom, and is listed with 4 atoms in its primitive cell. On its own mesh of k-points, that structure's gap is 0.2 eV in r²SCAN (a full calculation, which looks between those k-points, may find it up to 1 eV narrower, or closed).", "Another structure of this formula, a measured one (COD 9008598) in space group Fm-3m, lies 41 meV per atom below the crystal.", "No lower state came from starting with parallel or opposed spins.", "The band gap is indirect, from M to Γ. The least direct gap lies at a point near k = (0.12, 0, 0). Here k is in the reciprocal axes of the conventional cell."]}, "run_times": {"relaxation_and_ground_state": ["The learned potential PET-MAD, first guess at the structure, which DFT may not use (12 atoms): 11 s on 4 vCPUs (Intel Xeon).", "r²SCAN single point, 4 runs (12 atoms): from 7 s (80 k-points, light settings) to 22 s (80 k-points, spin-polarised, light settings) on 4 vCPUs (Intel Xeon), summing to 49 s.", "r²SCAN relaxation (12 atoms, 150 k-points, 5 steps): 11 s on 4 vCPUs (Intel Xeon).", "r²SCAN single point with band energies, 2 runs (12 atoms, 150 k-points): 11 s (bands at 18 k-points) and 20 s (bands at 78 k-points) on 4 vCPUs (Intel Xeon).", "Together these used 6.8 vCPU-minutes."]}}